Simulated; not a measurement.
{"material": "amorphous SiO₂/largely crystalline HfO₂ with an oxide layer of 75% V and 25% Zr", "family": "dipole layers between amorphous silica and largely crystalline hafnia", "design": {"dopant": "Zr", "codopant": "V", "share": 75}, "added_cations_1e14_per_cm2": {"V": 5.44, "Zr": 1.81}, "method": "Learned potentials made this structure. NEP89 quenched the two films, and PET-MAD relaxed them, and then, with every mass set to 25 u, melted the middle of the stack at 5000 K, held it at 3200 K for 4.5 ps, cooled it to 1400 K in 9 ps and then to 100 K, and relaxed it. r²SCAN at 500 eV (PAW, Γ point, dipole correction) then relaxed it for up to 12 steps, towards 0.12 eV/Å. Atoms tagged 0 stayed where the potentials put them, and those tagged 2 moved as one body. The undoped stacks' and crystalline oxides' values were calculated beforehand in the DFT code, with the same PAW files. A threshold shift is the vacuum step of a blank, which is the same stack with a layer of HfO₂, less this stack's.", "check_against_measurements": "This method missed its check: for six elements, differences between mean shifts were 0.32 V off, where 0.25 was allowed and predicting no change gives 0.44. That supports a large change's direction, and not its size. The other quantities are unchecked. No measured shift was compared for V. No measured shift was compared for Zr.", "limits": "There is no silicon channel, gate metal or fixed charge, and the layer was put at the interface by hand. The potentials have no explicit long-range electrostatics. PET-MAD's energies favour large dipoles more than r²SCAN's do, so it probably exaggerates differences between layers. The slab's free faces can set its gap. The melt's height is fixed by an assumed volume for each oxide, which the added thickness mostly repeats.", "note": "This is one small glass. Its step scatters from glass to glass by 0.6 to 1.2 V, depending on the layer, so only the mean of many is a prediction. A state's shares are as the DFT code divides it among the atoms, and another division would give other shares.", "zero_of_the_shifts": "The blank only adds HfO₂ to HfO₂, which should shift nothing, yet its vacuum step lies 0.26 ± 0.05 V from that of the stack with no layer, for an unknown cause. So the zero of these shifts is unsure by about that much, and those from the blank were mostly more negative than the measured ones. This layer's mean shift is negative from the blank and positive from the stack with no layer, so the calculation doesn't show which way it moves a threshold.", "threshold_shift_of_all_cells_V": {"mean": -0.141, "standard_error": 0.065, "cells": 125, "mean_from_the_stack_with_no_layer": 0.126}, "r2SCAN": {"vacuum_step_hafnia_less_silica_eV": -1.363, "slab_gap_eV": 2.296, "highest_filled_state_shares": {"O": 0.91, "Si": 0.01, "Hf": 0.01, "V": 0.06, "Zr": 0.0}, "lowest_empty_state_shares": {"O": 0.24, "Si": 0.01, "Hf": 0.02, "V": 0.74, "Zr": 0.0}, "threshold_shift_V": -0.491, "largest_force_left_eV_per_angstrom": 0.173, "dopants": {"V": {"effective_coordination_number": 4.02, "oxygen_bond_angstrom": 1.733, "share_of_its_oxygens_on_Si": 0.25, "share_of_its_oxygens_on_Hf": 0.54}, "Zr": {"effective_coordination_number": 5.6, "oxygen_bond_angstrom": 2.09, "share_of_its_oxygens_on_Si": 0.25, "share_of_its_oxygens_on_Hf": 0.67}}, "Si_O_Si_bridges": 42, "oxygens_on_one_Si": 12, "O_O_bonds": 0}, "structure_from_the_learned_potentials": {"cell_angstrom": [10.5, 10.5, 30.0], "elements": "O O O O O O O O O O Si O O Si O Si O Si Si Si O O Si O Si Si O O O O O O O O O Si Si Si Si O O O O Si Si Si Si O O O O O O Si O Si Si Si O Si Si O O O Si O O O O O O O Hf O O Hf O O O Hf Hf O Hf O Hf Hf Hf Hf O Hf O O Hf O O O Hf Hf Hf O O O O O O O O O O O O Hf Hf O Hf Hf O O O Hf O O Hf O O O O O Hf O O O O O O Hf O O Hf O O O O Hf O O O O O O V O V V O V O O O V O O O V O Zr O O O O Zr", "tags": "000000101001100110010111001110000001011111110011010100101011101010111111111211222211112211212122112222211112221211221211111121212122122122112222111111111111111111111111111", "positions_angstrom": [[5.554, 1.892, 6.354], [6.562, 4.452, 5.846], [10.26, 9.547, 7.791], [0.335, 1.472, 8.91], [4.855, 10.169, 7.718], [3.696, 0.195, 5.378], [10.299, 0.74, 15.276], [0.95, 10.071, 5.464], [1.38, 1.68, 20.987], [6.982, 8.707, 7.819], [5.445, 3.518, 6.648], [2.428, 1.674, 16.963], [4.0, 10.483, 11.361], [2.313, 3.588, 6.282], [0.058, 5.784, 8.057], [3.537, 7.025, 9.706], [8.993, 2.71, 14.13], [0.138, 5.9, 6.442], [1.889, 1.726, 8.514], [3.016, 6.178, 16.324], [4.656, 7.613, 8.624], [1.973, 7.076, 9.224], [9.447, 7.711, 13.483], [7.674, 3.475, 9.748], [2.177, 0.62, 5.838], [10.296, 10.442, 9.12], [6.049, 1.284, 10.148], [4.055, 2.726, 13.678], [7.504, 2.433, 12.066], [8.821, 9.131, 5.761], [3.919, 3.954, 6.19], [5.776, 3.847, 8.238], [0.394, 7.495, 6.093], [2.238, 0.575, 7.446], [6.264, 9.827, 5.578], [5.606, 10.481, 11.023], [7.304, 8.705, 6.206], [2.459, 0.474, 10.89], [0.636, 6.175, 9.506], [5.125, 8.198, 13.424], [9.067, 10.276, 10.221], [6.342, 5.655, 10.257], [3.675, 7.691, 11.191], [10.115, 5.645, 11.598], [7.601, 5.665, 6.288], [6.919, 4.729, 9.042], [8.463, 10.008, 11.781], [7.649, 9.83, 17.633], [7.612, 5.646, 7.91], [3.819, 5.442, 9.976], [9.173, 5.46, 5.842], [8.751, 8.481, 12.24], [2.057, 3.175, 7.829], [10.387, 9.056, 6.249], [1.276, 10.055, 10.148], [5.102, 0.3, 6.234], [5.0, 5.058, 11.013], [5.566, 8.991, 8.584], [9.808, 6.711, 10.347], [9.018, 1.095, 14.345], [6.647, 2.651, 10.728], [7.103, 7.134, 5.751], [4.631, 5.548, 12.534], [1.957, 2.213, 5.415], [8.149, 3.561, 13.042], [1.336, 4.87, 5.932], [5.875, 9.209, 10.102], [10.42, 6.537, 12.91], [0.894, 5.042, 10.717], [9.064, 4.535, 12.111], [2.834, 1.63, 9.796], [6.862, 10.294, 12.044], [3.163, 2.461, 20.418], [5.511, 9.624, 20.07], [6.617, 6.789, 19.109], [1.425, 7.219, 23.09], [9.026, 4.566, 20.179], [1.518, 2.666, 14.538], [8.425, 5.854, 24.566], [10.175, 4.554, 24.195], [4.928, 1.97, 23.093], [4.928, 5.851, 24.562], [10.225, 6.159, 20.469], [8.482, 1.897, 20.904], [8.72, 2.815, 19.003], [7.928, 8.276, 19.085], [6.673, 9.803, 24.192], [6.678, 4.558, 24.193], [7.0, 1.55, 18.764], [6.703, 0.641, 20.498], [6.674, 8.33, 22.8], [2.414, 4.217, 20.334], [1.424, 1.968, 23.094], [1.525, 6.901, 21.026], [1.424, 8.659, 24.615], [8.423, 0.601, 24.569], [5.058, 4.301, 14.403], [10.36, 0.212, 20.556], [10.173, 9.805, 24.193], [3.176, 3.08, 22.808], [10.176, 3.08, 22.807], [8.422, 8.66, 24.612], [4.929, 3.41, 24.619], [3.723, 5.764, 17.77], [1.357, 9.511, 20.089], [5.01, 3.451, 16.201], [4.51, 7.371, 21.024], [4.922, 0.601, 24.565], [10.175, 8.33, 22.803], [3.175, 8.331, 22.803], [3.058, 7.924, 19.046], [8.425, 7.218, 23.088], [3.276, 5.986, 20.07], [8.101, 7.47, 17.12], [4.924, 7.219, 23.088], [3.176, 4.554, 24.195], [9.889, 7.833, 19.208], [1.426, 5.85, 24.563], [5.021, 1.875, 21.031], [6.984, 5.398, 20.41], [10.142, 1.131, 18.84], [8.584, 1.939, 17.026], [1.193, 8.238, 18.276], [7.133, 4.117, 18.726], [8.426, 3.411, 24.619], [8.356, 6.991, 20.964], [10.172, 5.802, 22.607], [8.389, 9.837, 20.366], [8.425, 1.968, 23.094], [5.03, 4.908, 20.041], [1.425, 3.408, 24.622], [3.168, 0.552, 22.608], [8.277, 7.015, 14.4], [3.175, 5.803, 22.608], [10.171, 0.552, 22.609], [3.614, 9.139, 20.477], [4.925, 8.659, 24.616], [6.672, 0.553, 22.608], [0.374, 1.542, 16.997], [3.444, 0.55, 19.146], [1.422, 0.6, 24.567], [6.677, 5.802, 22.605], [6.678, 3.081, 22.805], [3.174, 9.806, 24.193], [4.163, 2.896, 18.586], [5.34, 0.777, 16.924], [2.702, 0.231, 14.641], [10.476, 3.466, 17.771], [2.51, 7.966, 13.724], [3.904, 5.927, 14.999], [7.234, 0.772, 16.932], [1.885, 1.21, 12.222], [2.587, 1.756, 13.777], [0.298, 5.327, 17.152], [0.924, 5.791, 18.781], [7.951, 6.302, 15.974], [6.375, 5.642, 16.2], [6.931, 4.323, 13.77], [1.012, 9.837, 17.136], [3.923, 1.422, 17.728], [5.302, 3.485, 11.125], [10.348, 8.682, 14.379], [0.133, 6.984, 16.842], [3.903, 7.334, 12.945], [9.106, 5.076, 16.359], [1.572, 9.166, 15.138], [7.652, 0.598, 15.183], [1.744, 5.098, 16.229], [2.47, 7.713, 16.455], [9.216, 0.423, 12.888], [5.419, 4.562, 17.774]]}, "structure_after_r2SCAN": {"cell_angstrom": [10.5, 10.5, 30.0], "elements": "O O O O O O O O O O Si O O Si O Si O Si Si Si O O Si O Si Si O O O O O O O O O Si Si Si Si O O O O Si Si Si Si O O O O O O Si O Si Si Si O Si Si O O O Si O O O O O O O Hf O O Hf O O O Hf Hf O Hf O Hf Hf Hf Hf O Hf O O Hf O O O Hf Hf Hf O O O O O O O O O O O O Hf Hf O Hf Hf O O O Hf O O Hf O O O O O Hf O O O O O O Hf O O Hf O O O O Hf O O O O O O V O V V O V O O O V O O O V O Zr O O O O Zr", "tags": "000000101001100110010111001110000001011111110011010100101011101010111111111211222211112211212122112222211112221211221211111121212122122122112222111111111111111111111111111", "positions_angstrom": [[5.554, 1.892, 6.354], [6.562, 4.452, 5.846], [10.26, 9.547, 7.791], [0.335, 1.472, 8.91], [4.855, 10.169, 7.718], [3.696, 0.195, 5.378], [10.679, 0.75, 15.085], [0.95, 10.071, 5.464], [2.278, 2.214, 20.859], [6.982, 8.707, 7.819], [5.445, 3.518, 6.648], [3.113, 1.948, 16.853], [4.015, 10.536, 11.4], [2.313, 3.588, 6.282], [0.058, 5.784, 8.057], [3.55, 7.034, 9.7], [9.352, 2.797, 13.933], [0.138, 5.9, 6.442], [1.889, 1.726, 8.514], [3.805, 6.657, 16.254], [4.656, 7.613, 8.624], [2.015, 7.118, 9.152], [9.66, 7.847, 13.308], [7.679, 3.487, 9.748], [2.177, 0.62, 5.838], [10.296, 10.442, 9.12], [6.048, 1.323, 10.184], [4.19, 2.819, 13.715], [7.588, 2.461, 12.07], [8.821, 9.131, 5.761], [3.919, 3.954, 6.19], [5.776, 3.847, 8.238], [0.394, 7.495, 6.093], [2.238, 0.575, 7.446], [6.264, 9.827, 5.578], [5.624, 10.505, 11.046], [7.304, 8.705, 6.206], [2.476, 0.544, 10.936], [0.699, 6.212, 9.454], [5.311, 8.445, 13.158], [9.028, 10.338, 10.141], [6.367, 5.691, 10.228], [3.664, 7.694, 11.182], [10.222, 5.686, 11.52], [7.601, 5.665, 6.288], [6.919, 4.729, 9.042], [8.515, 10.072, 11.715], [8.263, 10.307, 17.666], [7.612, 5.646, 7.91], [3.834, 5.446, 9.965], [9.173, 5.46, 5.842], [8.887, 8.546, 12.081], [2.057, 3.175, 7.829], [10.387, 9.056, 6.249], [1.265, 10.113, 10.244], [5.102, 0.3, 6.234], [5.038, 5.096, 10.976], [5.566, 8.991, 8.584], [9.896, 6.768, 10.301], [9.381, 1.186, 14.212], [6.686, 2.671, 10.76], [7.103, 7.134, 5.751], [4.76, 5.652, 12.482], [1.957, 2.213, 5.415], [8.349, 3.597, 12.953], [1.336, 4.87, 5.932], [5.858, 9.244, 10.102], [10.54, 6.567, 12.829], [0.994, 5.082, 10.646], [9.158, 4.575, 11.954], [2.835, 1.654, 9.799], [6.927, 10.337, 12.023], [4.028, 3.067, 20.338], [6.326, 10.174, 20.038], [7.458, 7.326, 19.094], [2.337, 7.699, 22.944], [9.905, 5.036, 19.979], [1.721, 2.768, 14.793], [9.336, 6.334, 24.419], [11.087, 5.034, 24.048], [5.839, 2.45, 22.946], [5.839, 6.331, 24.416], [11.118, 6.594, 20.326], [9.37, 2.405, 20.728], [9.556, 3.326, 18.765], [8.81, 8.741, 18.991], [7.585, 10.283, 24.046], [7.589, 5.038, 24.046], [7.751, 2.139, 18.615], [7.573, 1.158, 20.35], [7.585, 8.81, 22.654], [3.195, 4.801, 20.239], [2.336, 2.448, 22.948], [2.411, 7.416, 20.856], [2.335, 9.139, 24.469], [9.334, 1.081, 24.423], [5.31, 4.424, 14.258], [11.212, 0.826, 20.363], [11.084, 10.285, 24.046], [4.088, 3.56, 22.662], [11.087, 3.56, 22.66], [9.334, 9.14, 24.466], [5.84, 3.891, 24.473], [4.523, 6.212, 17.68], [2.136, 10.03, 19.92], [5.609, 3.86, 16.094], [5.406, 7.86, 20.896], [5.833, 1.081, 24.418], [11.087, 8.81, 22.656], [4.086, 8.812, 22.656], [3.925, 8.444, 18.953], [9.336, 7.698, 22.941], [4.176, 6.517, 19.94], [8.926, 8.062, 17.013], [5.836, 7.699, 22.942], [4.088, 5.034, 24.048], [10.748, 8.246, 19.074], [2.337, 6.33, 24.417], [5.915, 2.414, 20.89], [7.858, 5.869, 20.264], [11.024, 1.762, 18.651], [9.333, 2.296, 16.823], [2.03, 8.722, 18.198], [7.967, 4.655, 18.565], [9.337, 3.891, 24.473], [9.281, 7.434, 20.849], [11.084, 6.282, 22.461], [9.281, 10.36, 20.196], [9.337, 2.448, 22.948], [5.872, 5.326, 19.918], [2.336, 3.888, 24.476], [4.079, 1.033, 22.462], [8.494, 7.314, 14.316], [4.087, 6.283, 22.462], [11.082, 1.032, 22.463], [4.452, 9.651, 20.401], [5.836, 9.139, 24.47], [7.584, 1.033, 22.462], [0.977, 1.877, 16.601], [4.214, 1.014, 19.125], [2.334, 1.08, 24.42], [7.588, 6.283, 22.459], [7.589, 3.561, 22.659], [4.085, 10.286, 24.047], [4.785, 3.364, 18.448], [6.0, 1.2, 16.883], [2.958, 0.354, 14.564], [11.181, 4.013, 17.441], [2.75, 8.021, 13.779], [4.617, 6.311, 14.887], [7.86, 1.199, 16.895], [1.986, 1.375, 12.273], [2.742, 1.86, 13.822], [1.062, 5.806, 16.958], [1.704, 6.294, 18.534], [8.58, 6.803, 15.985], [7.08, 6.138, 16.384], [7.183, 4.399, 13.722], [1.563, 10.239, 17.014], [4.568, 1.824, 17.657], [5.365, 3.537, 11.186], [10.636, 8.829, 14.088], [0.959, 7.551, 16.529], [4.117, 7.449, 12.925], [9.839, 5.655, 16.174], [1.73, 9.212, 15.12], [8.07, 0.84, 15.16], [2.532, 5.567, 16.087], [3.282, 8.185, 16.409], [9.346, 0.475, 12.768], [6.148, 4.898, 17.71]]}, "run_times": ["melt and quench of 2 cells with the learned potential PET-MAD, 64 runs (171 atoms): 2,370 to 6,006 s each on 4 vCPUs (AMD EPYC, Intel Xeon).", "r²SCAN relaxation, 128 runs (171 atoms): 114 to 1,258 s each on 16 vCPUs (AMD EPYC, Intel Xeon).", "HSE06 single point, 3 runs (171 atoms): 1,173 to 1,382 s each on 16 vCPUs (Intel Xeon)."]}